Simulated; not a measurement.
{"fragment": "HF", "formula": "HF", "face": "η₂-CuAl(001)", "about": "Part of a network of reactions for the thermal atomic layer deposition of CuAl on itself. The slab was cut from the crystal at rev-vdW-DF2's lattice (a = 12.064, b = 4.085, c = 6.914 Å), and is 11.3 Å thick, with its lowest 70% of atoms held and Al and Cu outermost. That cell is monoclinic, with β = 124.9°. In rev-vdW-DF2 it had the lowest surface energy of 43 endings of 6 low-index faces that aren't polar, each in its smallest cell, at chemical potentials midway between those of the film's equilibria with its two neighbouring solids. In rev-vdW-DF2's tests of this slab with Cl, CO and an adatom, a finer k-mesh than the energies' moved an energy of adsorption by up to 0.02 eV (1.6%), a wider cell (where the site was the same) by 0.01 eV (1.1%), and more held layers by 0.05 eV (3.6%), where the percentages are of those energies' mean size. The film is taken to be this form of the crystal, though it may grow in another, or be amorphous.", "method": "Plane-wave PAW DFT. rev-vdW-DF2 made the structures and vibrations, from starts that learned potentials proposed, and r²SCAN+rVV10, optB88-vdW and RPBE are single points on those structures. optB88-vdW is close kin to rev-vdW-DF2, so their agreement shows little, and RPBE has no dispersion, so it binds large fragments too weakly. A star marks what is adsorbed. Each fragment is alone in its cell on a clean face, where a film that grows is crowded and rough. Energies are electronic, with no zero-point energy unless they say so. The slab is Al60Cu55, with its lowest 80 atoms held, in a cell of 1.23 nm² by 27.5 Å, with a dipole correction. Its k-mesh is 2×2 shifted for structures and 3×3 shifted for energies, which are extrapolated from a Gaussian smearing of 0.2 eV. Each energy had a search for lower electronic states. rev-vdW-DF2's also tested for a magnet, and the other methods have spin only where it found one. Free molecules and solids were relaxed in rev-vdW-DF2 too, in cells and meshes of their own, and each method has one cutoff for them and the slab. Atoms count as bonded within 1.22 times the sum of their covalent radii plus 0.1 Å, and hollows of different stacking aren't told apart. Wavenumbers are with the slab held still, so by the reduced mass the stretch of a bond to one of its atoms is too low, by up to about half where that atom is much the lighter.", "search": "The learned potential PET-MAD relaxed 32 starts, which were made by docking it at random sites. It then tried 16 changes to the lowest. Another learned potential relaxed 48 more starts. DFT relaxed 2 of the proposed structures.", "known_errors": ["Against 9 binding energies of H, O and small molecules on Ru, Rh and Ir, derived from measurements, the mean absolute error was 0.33 eV (29% of the mean size) in rev-vdW-DF2, 0.49 (43%) in r²SCAN+rVV10, 0.33 (29%) in optB88-vdW and 0.29 (25%) in RPBE. In rev-vdW-DF2, all of them were too strong. RPBE's error is mostly that of NH₃ and two alkanes, which it binds too weakly or not at all. In rev-vdW-DF2, 7 differences between them of over 0.2 eV (0.61 on average) were 25% off, and 100% had the right sign. So rev-vdW-DF2 missed our pass mark (0.2 eV and 25%, with differences under 50% off and 85% right in sign). Trends between faces are barely tested. No measured case had a halogen, a precursor or a large ligand, or was on Mo or a compound.", "A random 75 early fragments were searched again, about three times as hard and from another seed. In rev-vdW-DF2 that found a state over 0.1 eV lower (3% of a mean formation energy) in 6 of them, by at most 0.8 eV. The larger ones among them had had about 50 to 65 starts on PET-MAD, where later ones have 112."], "first_starts_that_became_something_else_on_PET-MAD": {"F* + H*": 5}, "adsorption_energy_eV": {"reaction": "HF(g) → HF*", "rev-vdW-DF2": -0.42, "r²SCAN+rVV10": -0.51, "optB88-vdW": -0.42, "RPBE": -0.16, "range": "0.35 eV, 93% of their mean size (0.09 eV without RPBE)", "signs": "agree"}, "desorption": {"about": "Whole, by detailed balance with an ideal gas, assuming that every collision sticks with no barrier, on 15 sites a nm². It may react sooner. The adsorbate's atoms vibrate harmonically on a rigid slab, with imaginary modes and those under 50 cm⁻¹ raised to that, which understates the entropy of what is loosely bound.", "°C": [200, 300, 400], "rev-vdW-DF2_zero_point_change_on_adsorbing_eV": 0.01, "free_energy_of_adsorption_at_10_Pa_eV": {"rev-vdW-DF2": [0.59, 0.81, 1.02], "r²SCAN+rVV10": [0.51, 0.72, 0.93], "optB88-vdW": [0.6, 0.81, 1.02], "RPBE": [0.86, 1.07, 1.28]}, "log10_rate_constant_per_s": {"rev-vdW-DF2": [10.6, 11.3, 11.8], "r²SCAN+rVV10": [9.7, 10.6, 11.2], "optB88-vdW": [10.6, 11.3, 11.8], "RPBE": [13.4, 13.6, 13.8], "range": [3.7, 3.0, 2.6], "range_without_RPBE": [0.9, 0.7, 0.6]}}, "in_rev-vdW-DF2": {"bonded": "F to 1 Al", "bonds_to_the_slab_Å": {"F1–Al(s)": [2.06]}, "own_bonds_Å": {"F1–H2": 1.0}, "bader_charge_e": -0.23, "bader_charges_e": {"F1": -0.82, "H2": 0.59}, "work_function_eV": {"clean": 4.09, "with_it": 4.12}, "largest_move_of_a_slab_atom_Å": 0.1, "wavenumbers_cm-1": "109 133 173 468 698 2568", "poses_and_their_eV_above_it_on_the_structures_mesh": [["F to 1 Al", 0.0], ["F to 1 Al", 0.07]], "structure_Å": "F1 0.00 0.00 1.72; H2 0.44 0.74 1.21; Al(s) -0.66 -1.10 0.10"}, "run_times": ["a search for a fragment's poses with the learned potential PET-MAD (117 atoms): 230 s on 16 vCPUs (AMD EPYC).", "relaxations with a learned potential, and not DFT (117 atoms): 7 s on one shared H100.", "rev-vdW-DF2 relaxation of a slab, 3 runs (115 to 117 atoms): 109 to 154 s each on 16 vCPUs (Intel Xeon).", "rev-vdW-DF2 single point on a slab, with a search for lower electronic states, 3 runs (115 to 117 atoms): 61 to 1,039 s each on 16 vCPUs (Intel Xeon).", "r²SCAN+rVV10 single point on a slab, with a search for lower electronic states, 2 runs (115 to 117 atoms): 171 to 279 s each on 16 vCPUs (AMD EPYC, Intel Xeon).", "optB88-vdW single point on a slab, with a search for lower electronic states, 2 runs (115 to 117 atoms): 74 to 266 s each on 16 vCPUs (AMD EPYC, Intel Xeon).", "RPBE single point on a slab, with a search for lower electronic states, 2 runs (115 to 117 atoms): 43 to 46 s each on 16 vCPUs (AMD EPYC).", "rev-vdW-DF2 force constants of an adsorbate by finite differences in the DFT code (117 atoms): 437 s on 16 vCPUs (Intel Xeon)."]}